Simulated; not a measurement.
{"formula": "La3RuGa2", "space_group": "Pnma", "property": "relaxed structure and formation energy", "method": {"name": "r²SCAN", "program": "dft", "known_error": "On alloys and other crystals with few anions or none in our tests, it missed measured formation enthalpies by 0.05 eV per atom and volumes by 1.5% on average. Its competing phases and elements may have used any of our builds. Put on one zero, their energies agreed within 0.13 meV per atom in nine of ten, but about one magnetic run in fifty ended in another state."}, "notes": ["A learned potential took the relaxation's first steps, and DFT finished it. No distortion of lower symmetry was looked for, except any that an order of spins or orbitals brings, so the crystal may be unstable against one.", "The hull is built from a list of measured and predicted phases of these elements, in the same method. Most of those were relaxed by a learned potential and then loosely by DFT, which in a few left the potential's cell as it was.", "In our tests the cohesive energies of 22 transition metals missed by 0.4 eV per atom on average, and a compound carries its elements' errors in proportion.", "The states at the Fermi level are averaged over about 0.1 eV.", "A label such as La1 counts that element's sites, in the structure's order.", "The formation energy is relative to double hcp La, hcp Ru and α-Ga.", "Our list of phases has no other structure of this formula, so none was compared."], "structure": {"cell": {"a": 12.534, "b": 4.662, "c": 11.051}, "sites": [["La", "4c", 0.0592, 0.25, 0.1122], ["La", "4c", 0.2325, 0.25, 0.7877], ["La", "4c", 0.3901, 0.25, 0.0558], ["Ru", "4c", 0.1072, 0.25, 0.3438], ["Ga", "4c", 0.28, 0.25, 0.4856], ["Ga", "4c", 0.4832, 0.25, 0.7945]], "relaxed_in": "r²SCAN", "before_relaxation": {"source": "a calculated one from the Alexandria database", "space_group": "Pnma", "cell": {"a": 12.511, "b": 4.635, "c": 11.117}, "sites": [["La", "4c", 0.0557, 0.25, 0.1127], ["La", "4c", 0.2331, 0.25, 0.7874], ["La", "4c", 0.388, 0.25, 0.056], ["Ru", "4c", 0.1101, 0.25, 0.3502], ["Ga", "4c", 0.2871, 0.25, 0.4868], ["Ga", "4c", 0.4843, 0.25, 0.7967]]}}, "values": {"formation_energy_eV_per_atom": -0.543, "energy_above_hull_meV_per_atom": 56, "cohesive_energy_eV_per_atom": 4.5, "band_gap_eV": 0.0, "states_at_fermi_level_per_eV_per_atom": 0.99, "unenhanced_sommerfeld_coefficient_mJ_per_K2_per_mol_of_atoms": 2.34, "density_g_per_cm3": 6.76, "volume_Å3_per_atom": 26.91, "magnetic_order": "none", "dimensions_of_bonding": 3, "is_polar": false, "nearest_neighbours_Å": {"La–Ru": 2.63, "Ru–Ga": 2.65}, "neighbours": {"La1": "1 Ru at 2.63 Å, 5 Ga (2 at 3.13, 2 at 3.38 and 1 at 3.66 Å) and 4 La (2 at 3.71 and 2 at 4.00 Å)", "La2": "2 Ru at 3.14 Å, 5 Ga at 3.14 to 3.39 Å and 5 La (1 at 3.56, 2 at 3.79 and 2 at 4.00 Å)", "La3": "3 Ru (1 at 2.94 and 2 at 3.31 Å), 5 Ga (1 at 3.11, 2 at 3.25 and 2 at 3.27 Å) and 5 La (1 at 3.56, 2 at 3.79 and 2 at 3.81 Å)", "Ru": "6 La at 2.63 to 3.31 Å and 3 Ga (2 at 2.65 and 1 at 2.67 Å)", "Ga1": "1 Ru at 2.67 Å and 7 La at 3.20 to 3.39 Å", "Ga2": "2 Ru at 2.65 Å (123° apart) and 7 La at 3.11 to 3.27 Å"}, "lowest_mixture_of_other_formulas": [{"formula": "La5Ru3Ga2", "space_group": "I2_13", "share_of_atoms": 0.556, "formation_energy_eV_per_atom": -0.526, "structure_is_by_analogy": true}, {"formula": "LaGa", "space_group": "Cmcm", "share_of_atoms": 0.444, "formation_energy_eV_per_atom": -0.69, "structure_is_from": "the Materials Project"}], "energy_above_that_mixture_meV_per_atom": 56}, "notes_on_the_results": {"notes": ["No lower state came from starting with parallel or opposed spins."]}, "run_times": {"relaxation_and_ground_state": ["The learned potential PET-MAD, first guess at the structure, which DFT may not use (24 atoms): 11 s on 4 vCPUs (AMD EPYC).", "r²SCAN single point (24 atoms, 16 k-points, spin-polarised): 89 s on 4 vCPUs (Intel Xeon).", "r²SCAN single point, 15 runs: from 15 s (24 atoms, 60 k-points, light settings) to 74 s (24 atoms, 60 k-points, spin-polarised, light settings) on 16 vCPUs, summing to 9.6 min.", "r²SCAN relaxation (24 atoms, 72 k-points, 9 steps): 73 s on 16 vCPUs (Intel Xeon).", "r²SCAN single point with band energies (24 atoms, 84 k-points, bands at 102 k-points): 75 s on 16 vCPUs (Intel Xeon).", "Together these used 3.3 vCPU-hours."]}}